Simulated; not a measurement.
{"formula": "Mg2SnO4", "space_group": "P4_122", "property": "elastic stiffness", "method": {"name": "r²SCAN, from the stresses under strains of about 1% with the atoms relaxed, at 0 K", "program": "dft", "known_error": "In our tests of r²SCAN on semiconductors and insulators without moments, the bulk modulus was typically 6% from the measured one (167 crystals), and the shear modulus 4%, mostly too high (57)."}, "notes": ["The constants are the independent ones, in Voigt's notation, with x along a and y in the plane of a and b.", "The first three moduli are a polycrystal's, as Hill's means of Reuss's and Voigt's bounds, and they give the sound speeds and the Debye temperature. The hydrostatic bulk modulus is a single crystal's, in the limit of zero pressure. The minimum conductivity is Cahill's estimate of what vibrations alone would carry in the same solid fully disordered, at high temperature, and isn't the crystal's.", "An elastically stable crystal can still have unstable vibrations.", "The values leave out spin–orbit coupling.", "The remaining notes are on the crystal's structure and ground state.", "The gap in r²SCAN is typically 20 to 30% too narrow, by our tests."], "values": {"bulk_modulus_GPa": 147, "shear_modulus_GPa": 75.1, "young_modulus_GPa": 192, "poisson_ratio": 0.28, "elastically_stable": true, "elastic_constants_GPa": {"C11": 259, "C12": 68.2, "C13": 113, "C33": 216, "C44": 96.9, "C66": 51.9}, "density_g_per_cm3": 4.76, "hydrostatic_bulk_modulus_GPa": 147, "bulk_modulus_bounds_GPa": [147, 147], "shear_modulus_bounds_GPa": [71.6, 78.5], "universal_anisotropy_index": 0.48, "bulk_over_shear_modulus": 1.96, "young_moduli_along_x_y_z_GPa": [200, 200, 139], "linear_compressibilities_along_x_y_z_per_TPa": [2.28, 2.28, 2.25], "longitudinal_sound_speed_km_per_s": 7.2, "transverse_sound_speed_km_per_s": 3.97, "mean_sound_speed_km_per_s": 4.43, "debye_temperature_K": 583, "minimum_lattice_thermal_conductivity_W_per_m_K": 1.7}, "measured": ["Measured on Mg2SnO4 (Fd-3m): density 4.74 g/cm³.", "Measured on Mg2SnO4 (spinel, Fd-3m): density 4.864 g/cm³ (X-ray density).", "Measured on Mg2SnO4 (spinel, Fd-3m): longitudinal speed of sound 6.83 km/s (polycrystal).", "Measured on Mg2SnO4 (spinel, Fd-3m): transverse speed of sound 3.91 km/s (polycrystal)."], "structure": {"cell": {"a": 6.113, "c": 8.635}, "sites": [["Mg", "4a", 0, 0.2326, 0], ["Mg", "4c", 0.251, 0.251, 0.375], ["Sn", "4b", 0.5, 0.2343, 0], ["O", "8d", 0.0132, 0.2532, 0.7578], ["O", "8d", 0.2552, 0.4782, 0.9905]], "relaxed_in": "r²SCAN", "starting_structure": "a calculated one from the Alexandria database"}, "ground_state": {"method": "r²SCAN", "program": "dft", "energy_above_hull_meV_per_atom": 0, "magnetic_order": "none"}, "run_times": {"this_property": ["r²SCAN relaxation in a fixed cell for the elastic constants, 5 runs (28 atoms, 64 k-points): from 15 s (3 steps) to 33 s (4 steps) on 16 vCPUs (AMD EPYC), summing to 2.1 min."]}}